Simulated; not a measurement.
{"title": "Selective deposition: a molecule's loss from a full layer of aniline on Cu₂O(100) with 5.6 bridging OH per nm² (a model of copper's native oxide), by H₂ [hydrogen]", "notation": "A star marks what is bound to the surface. Where an atom or a bond is called the face's, it may be the layer's.", "scope": "Only a few sorts of loss were searched, and “the by-product” is whatever leaves the layer. No other isomer of what leaves was searched.", "series": [{"series": "Selective deposition: a molecule's loss from a layer of aniline on each surface, by H₂ [hydrogen]", "what_changes": "the surface"}, {"series": "Selective deposition: a molecule's loss from a layer of each inhibitor on Cu₂O(100) with 5.6 bridging OH per nm² (a model of copper's native oxide), by H₂ [hydrogen]", "what_changes": "the inhibitor"}, {"series": "Selective deposition: a molecule's loss from a layer of aniline on Cu₂O(100) with 5.6 bridging OH per nm² (a model of copper's native oxide), by each co-reactant", "what_changes": "the co-reactant"}], "method": {"slab": "The slab was cut from the bulk crystal, with 4 planes of Cu, and an H on each outer O of both sides, so that every Cu is Cu(I) with two bonds. The whole slab was relaxed, and its lower half then held. Three anneals of 1.5 ps from 550 K in r²SCAN+rVV10 found no lower form. It carries a layer of C₆H₆N from aniline, held by N–Cu bonds, in place of some of the face's OH (aniline + OH* → C₆H₆N* + H₂O), with 6 in the cell, or 4.2 per nm². Learned potentials proposed that packing, and it's full by our own criterion. For each sort of loss up to three molecules were tried, from the half that the potential finds better held (or the nearest pairs, for a disulfide), and the easiest is given. A weaker one may go sooner, and the last ones later. For this record DFT relaxed all but the 56 held atoms of the slab's 186 (Cu₆₄C₃₆H₄₆N₆O₃₄), in a periodic cell of 11.96 by 11.96 Å at 90° (1.43 nm²) that is 30 Å high.", "dft": "Plane-wave PAW DFT, with a cutoff of 540 eV (around which the plane waves fade out), the Γ point alone, Gaussian smearing of 0.01 eV and a dipole correction. Each gas is one molecule in a box, at the same cutoff. Structures were converged on r²SCAN+rVV10's own forces, to 0.03 eV/Å unless a doubt says otherwise, by our optimiser, in which a learned potential only chooses the next point. Each energy is then a single point with a search for lower electronic states, magnetic ones included. The values in HSE06-D3(BJ), optB88-vdW and rev-vdW-DF2 are such single points on r²SCAN+rVV10's structures, and not those methods' own minima or saddles. ωB97M-V was run only where r²SCAN+rVV10 gives the slab a gap of over 1.2 eV in all the states concerned.", "search_for_poses": "The bound state is the lowest unreacted one that the searches for reactions met, so only places near the reacting sites were tried.", "search_for_reactions": "The sorts of reaction were chosen by rule, from the molecule's groups and the face's sites. Each was searched with the potential PET-MAD (PET-MAD-S 1.6, learned from r²SCAN without spin), with D3(BJ) added, from many docked starts at a few sites of each kind, by climbing from half-made bonds and by driving them. DFT followed the likeliest paths of the likeliest sorts, going by their tops and by how firmly their products are held. A product is its own path's unless its outcome says otherwise, and a lower one may lie at another site. A saddle has a negative curvature in DFT, and was followed down on both sides. No barrier was searched for between the gas, the bound state and a path's own start. A lower path, or another reaction altogether, may exist.", "warnings": "The optimiser's points go through the program's interface for dynamics, which can warn of a trajectory's energy whenever the search jumps to an unrelated structure. A real change of electronic state at a given structure shows against its single point, and is then listed as a doubt.", "states": "All of these are r²SCAN+rVV10's, unless a key names another method. An atom's number is its place in the cell, and a bonded neighbour is any atom within about 1.3 times the sum of the covalent radii, which at a saddle can be a mere contact. Energies count from the surface before the step, with any arriving gas far away. An imaginary wavenumber is from DFT's curvature along a direction that the optimiser's model gave, so its size is a lower limit. A slab's gap and edges are those of the whole thin slab at its k-points, surface states and underside included, so they aren't the material's own. Where a molecule has no bound empty level, its LUMO is a state of its box. The dipole is the whole cell's, and is positive where its positive end is on top. Lists of vibrations hold the other atoms still, and so can give a smaller imaginary one. Positions are those of the molecule and the atoms that hold it, with the vacuum along +z."}, "known_errors": ["This method's transition states missed our check against measurements: r²SCAN+rVV10 put 18 of 19, mostly of small molecules on silicon and metals, lower against the gas than experiments do, and was off by 0.38 eV on average (76% of their mean size, or 3.7 decades in a rate at 250 °C), and rev-vdW-DF2 by 0.30 eV (59%). A second check judged r²SCAN+rVV10's mean errors by pass marks that we fixed beforehand. Its measurements are mostly of small molecules, and its desorptions mostly of weakly bound ones, near 200 K. The 55 free-energy barriers to desorption from metals were 22% off, mostly too high, which passes, but is no better than guessing one value for all (rev-vdW-DF2 was 30% off, mostly too low, and misses). Without Au and Ag r²SCAN+rVV10's error is 32%, which would miss. The 31 on bare oxides and graphite were 18% off, which passes (rev-vdW-DF2 was 29% off, and misses). The 20 prefactors of desorption were 1.5 decades off, mostly too high, which only just passes, but is no better than guessing one value for all. The 16 free-energy barriers to a first reaction on metals were 26% off, mostly too low, which misses (rev-vdW-DF2 was 26% off, mostly too low, and misses). The 14 free-energy barriers to a layer's decomposition on metals were 51% off, mostly too high, which misses, and is no better than guessing one value for all (rev-vdW-DF2 was 50% off, and misses). The worst was four times too high, in a perfect layer that left its fragments no free site, and 3 more layers gave no value. The 10 chances that a precursor reacts at a collision were 4.2 decades off, too high in 8, which misses, and is no better than guessing one value for all (rev-vdW-DF2 was 4.0 decades off, too high in 8, and misses). About half of those references are our estimates from the dose that saturates a face, whereas the calculation is for its best site. The 12 chances that H₂ or CH₄ reacts at a collision with a metal were 1.6 decades off, too high in 12, which passes (rev-vdW-DF2 was 1.0 decades off, too high in 10, and passes). The 43 full layers' densities were 27% off, which misses. On metals the outcome was right for 42 of 43 molecules that react on heating, and 18 of 27 that leave whole, which misses. Another 5 of its slowest cases hadn't ended. No rate was checked for a precursor of Mo, Ru or Hf, on a native oxide, or for any precursor on a layer.", "Outside the rates, energies are electronic ones, extrapolated to no smearing, with no zero-point, thermal or entropy terms and no spin–orbit coupling. They hold for this slab and coverage, and the slab's size wasn't varied for this case.", "The layer is one small, perfect patch, and its neighbours' rearranging adds noise to every energy. A molecule beside a gap, a step or an earlier loss may go much sooner. One that has made further bonds to the face or to its neighbours, which this layer leaves out, may go much later.", "These are calculated steps on ideal slabs, and no forecast of whether or where a film grows, even where the methods agree. A rule that we built on such steps called 22 of 50 published cases of selective deposition rightly (44%), where always saying “no selectivity” gets 25."], "doubts": ["A real native oxide is disordered, can have Cu(II) at its top, and has the metal beneath it. This slab has none of those, and no Cu that lacks a bond."], "reactions": [{"sort": "the group's replacement by the co-reactant", "equation": "C₆H₆N* + H₂ → aniline + H*", "reacting_bonds": {"where_the_path's_search_began": "at a Cu atom bonded to one N and one O, for the first molecule that was tried", "bonds_to_form": ["H188–N174", "H187–Cu89"], "bonds_to_break": ["H187–H188"], "bonds_free_to_break_or_stay": ["N174–Cu81", "N174–Cu89"]}, "outcome": "One saddle was found on the path. DFT relaxed another start at this site to a minimum with the by-product still adsorbed, and that gives the products on the surface. This path wasn't joined to it.", "doubts": ["Some of these results are doubtful; see the notes after them."], "values": [{"quantity": "energy of the highest saddle, from the reactants apart", "eV": {"r²SCAN+rVV10": 1.54, "HSE06-D3(BJ)": 1.62, "optB88-vdW": 1.54, "rev-vdW-DF2": 1.51}, "agreement": "The slab's 4 methods with dispersion agree on the sign, and span 0.11 eV, or 7% of r²SCAN+rVV10's value."}, {"quantity": "largest rise to a saddle on the path itself", "definition": "The energy of the saddle less that of the adsorbed complex. The path itself starts 0.39 eV above the latter, and no barrier between those two was calculated.", "eV": {"r²SCAN+rVV10": 1.49, "HSE06-D3(BJ)": 1.6, "optB88-vdW": 1.52, "rev-vdW-DF2": 1.46}, "agreement": "The slab's 4 methods with dispersion span 0.14 eV, or 9% of r²SCAN+rVV10's value."}, {"quantity": "reaction energy with all the products on the surface, from the reactants apart", "eV": {"r²SCAN+rVV10": 0.15, "HSE06-D3(BJ)": 0.2, "optB88-vdW": 0.28, "rev-vdW-DF2": 0.24}, "agreement": "The slab's 4 methods with dispersion agree on the sign, and span 0.13 eV, or 87% of r²SCAN+rVV10's value."}, {"quantity": "reaction energy with the by-product in the gas, from the reactants apart", "eV": {"r²SCAN+rVV10": 0.62, "HSE06-D3(BJ)": 0.71, "optB88-vdW": 0.8, "rev-vdW-DF2": 0.53}, "agreement": "The slab's 4 methods with dispersion agree on the sign, and span 0.27 eV, or 44% of r²SCAN+rVV10's value."}, {"quantity": "desorption energy of the by-product, which includes the surface's relaxation afterwards, with no barrier searched for", "eV": {"r²SCAN+rVV10": 0.46, "HSE06-D3(BJ)": 0.51, "optB88-vdW": 0.53, "rev-vdW-DF2": 0.3}, "agreement": "The slab's 4 methods with dispersion agree on the sign, and span 0.23 eV, or 50% of r²SCAN+rVV10's value."}], "states": [{"state": "the path's start", "is": "a minimum", "energy_eV": 0.44, "lengths_Å": {"H188–N174": 3.03, "H187–Cu89": 2.2, "H187–H188": 0.75, "N174–Cu81": 1.88, "N174–Cu89": 1.9}}, {"state": "the saddle", "is": "a saddle", "energy_eV": 1.54, "lengths_Å": {"H188–N174": 1.49, "H187–Cu89": 1.65, "H187–H188": 0.91, "N174–Cu81": 1.88, "N174–Cu89": 2.95}, "angles_deg": {"H187–H188–N174": 171, "Cu81–N174–H188": 98, "Cu89–N174–H188": 31, "H188–H187–Cu89": 87, "N174–Cu89–H187": 54}, "imaginary_wavenumber_per_cm": 613, "bonded_neighbours_Å": {"Cu81": "O74 1.87, N174 1.88, Cu90 2.74", "Cu89": "H187 1.65, H188 1.84, O76 1.98, Cu65 2.49, Cu57 2.58, Cu88 2.68", "N174": "H181 1.02, C175 1.40, Cu81 1.88", "H187": "H188 0.91, Cu89 1.65", "H188": "H187 0.91, Cu89 1.84"}, "bader_charges_e": {"Cu81": 0.57, "Cu89": 0.4, "N174": -1.19, "H187": -0.28, "H188": 0.25}, "gap_eV": {"r²SCAN+rVV10": 1.11, "HSE06-D3(BJ)": 2.12}, "dipole_e_Å": -0.09}, {"state": "the path's end", "is": "a minimum", "energy_eV": 0.35, "lengths_Å": {"H188–N174": 1.02, "H187–Cu89": 1.54, "H187–H188": 2.72, "N174–Cu81": 2.35, "N174–Cu89": 3.48}, "bonded_neighbours_Å": {"Cu81": "H187 1.59, O74 1.93, Cu89 2.39, Cu57 2.74", "Cu89": "H187 1.54, O76 1.86, Cu81 2.39, Cu65 2.62, Cu57 2.71, Cu88 2.73, Cu64 2.74", "N174": "H188 1.02, H181 1.02, C175 1.43", "H187": "Cu89 1.54, Cu81 1.59", "H188": "N174 1.02"}, "bader_charges_e": {"Cu81": 0.51, "Cu89": 0.37, "N174": -1.11, "H187": -0.28, "H188": 0.37}, "gap_eV": {"r²SCAN+rVV10": 1.22, "HSE06-D3(BJ)": 2.4}, "dipole_e_Å": 0.14, "other_bonds_since_the_reactants": "Cu81–H187 formed"}, {"state": "the surface after the step", "is": "a minimum", "lengths_Å": {"H187–Cu89": 1.57}, "bonded_neighbours_Å": {"Cu81": "H187 1.57, O74 1.87, Cu89 2.36, Cu65 2.66, Cu57 2.67", "Cu89": "H187 1.57, O76 1.87, Cu81 2.36, Cu57 2.67, Cu65 2.70", "H187": "Cu89 1.57, Cu81 1.57"}, "bader_charges_e": {"Cu81": 0.42, "Cu89": 0.41, "H187": -0.29}, "gap_eV": {"r²SCAN+rVV10": 1.22, "HSE06-D3(BJ)": 2.42}, "band_edges_from_the_vacuum_eV": {"r²SCAN+rVV10": {"highest_filled": -4.12, "lowest_empty": -2.9}, "HSE06-D3(BJ)": {"highest_filled": -4.86, "lowest_empty": -2.44}}, "dipole_e_Å": 0.04, "other_bonds_since_the_reactants": "Cu81–H187 formed"}, {"state": "the leaving gas", "is": "a molecule of C₆H₇N", "lengths_Å": {"H188–N174": 1.01}, "bonded_neighbours_Å": {"N174": "H188 1.01, H181 1.01, C175 1.39", "H188": "N174 1.01"}, "bader_charges_e": {"N174": -1.15, "H188": 0.39}, "homo_lumo_gap_eV": {"r²SCAN+rVV10": 4.29, "HSE06-D3(BJ)": 5.05}}, {"state": "the products together on the surface", "bonded_neighbours_Å": {"Cu81": "H187 1.52, O74 1.87, Cu65 2.59, Cu57 2.63, Cu62 2.73, Cu94 2.73", "Cu89": "H187 1.63, O76 1.97, N174 2.10, Cu84 2.69, Cu57 2.74", "N174": "H181 1.02, H188 1.02, C175 1.44, Cu89 2.10", "H187": "Cu81 1.52, Cu89 1.63", "H188": "N174 1.02"}, "bader_charges_e": {"Cu81": 0.35, "Cu89": 0.56, "N174": -1.11, "H187": -0.31, "H188": 0.39}, "gap_eV": {"r²SCAN+rVV10": 1.19, "HSE06-D3(BJ)": 2.35}, "dipole_e_Å": 0.26}], "vibrations_at_its_top": {"method": "r²SCAN+rVV10, harmonic, with imaginary wavenumbers written as negative", "moving_atoms": "C6H8N", "zero_point_energy_less_the_reactants_eV": 0.08, "wavenumbers_per_cm": [3434, 3176, 3162, 3158, 3147, 3143, 2165, 1624, 1608, 1515, 1488, 1449, 1379, 1362, 1271, 1234, 1193, 1173, 1150, 1095, 1046, 1013, 995, 986, 979, 896, 851, 841, 764, 718, 649, 625, 598, 528, 513, 427, 342, 282, 228, 166, 105, 95, 60, 56, -607]}, "positions_Å": {"the saddle": "Cu57 4.44 5.96 11.97; Cu65 1.53 5.98 11.91; O74 3.01 8.71 12.95; O76 3.04 2.79 12.81; Cu81 3.32 7.35 14.20; Cu88 0.21 4.46 13.90; Cu89 2.86 4.63 13.53; Cu90 6.02 7.72 13.93; N174 3.73 6.37 15.75; C175 3.09 6.44 16.99; C176 3.68 5.90 18.14; C177 3.03 5.95 19.36; C178 1.77 6.52 19.47; C179 1.15 7.02 18.33; C180 1.79 6.97 17.10; H181 4.72 6.19 15.88; H182 4.66 5.43 18.06; H183 3.52 5.53 20.23; H184 1.27 6.58 20.43; H185 0.16 7.46 18.39; H186 1.30 7.34 16.21; H187 3.11 4.16 15.09; H188 3.34 5.02 15.26", "the surface after the step": "Cu57 4.49 5.96 11.82; Cu65 1.43 5.99 11.84; O74 3.04 8.85 12.97; O76 3.04 3.01 13.00; Cu81 2.97 7.12 13.69; Cu89 2.98 4.76 13.67; H187 2.96 5.93 14.72"}, "notes_on_the_results": {"doubts": ["The path's start lies 0.44 eV above the reactants apart. No path up to it was converged, so a higher saddle may lie there.", "Another proposed path, which might be lower, came to nothing in DFT. The path has a hump, at which no saddle was found."]}}], "rates": {"about": "Rates are by transition-state theory, from each named method's energies on r²SCAN+rVV10's structures, with a value for each temperature. The spread is the range of the methods' logarithms. rev-vdW-DF2 and optB88-vdW are close kin, so their agreement shows little. Gases are ideal, with their translation, rigid rotation, symmetry number and spin. Calculated vibrations are r²SCAN+rVV10's harmonic ones, of the whole molecule and of the surface's light atoms that it engages. A small imaginary one counts as real, and any under 50 cm⁻¹ is raised to that. Every site is taken to cover 0.2 nm², to match the calculated one, to ignore its neighbours and to trap each molecule that strikes it while it's empty. Desorption follows from that by detailed balance. “At once” marks a constant over kT/h, about 10¹³ s⁻¹, where this theory fails and no spread is given. A reaction's rate is how fast an unreacted site is converted for good, if that were its only reaction. A layer's group that leaves as a molecule counts as lost only once it's in the gas. The rate includes the wait for a molecule, so it can't exceed the collisions, and methods that all reach that limit may still differ on the barrier. Tunnelling, other conformers and a weakly bound molecule's free gliding are left out, so the spread isn't the whole error. These are single steps on an ideal face, and not rates of growth.", "celsius": [150, 250, 350, 450], "gas_pressure_Pa": 10, "log10_collisions_with_a_site_per_second": [5.3, 5.2, 5.2, 5.1], "reactions": [{"equation": "C₆H₆N* + H₂ → aniline + H*", "vibrations": "calculated", "log10_reverse_rate_constant_per_second": {"r²SCAN+rVV10": [-1.5, 1.3, 3.3, 4.7], "rev-vdW-DF2": [-0.1, 2.5, 4.2, 5.5], "optB88-vdW": [0.1, 2.6, 4.3, 5.6], "HSE06-D3(BJ)": [-1.9, 1.0, 3.0, 4.4], "spread": [2.0, 1.6, 1.3, 1.2]}, "desorption_of_its_by_product": "at once", "log10_chance_that_a_colliding_molecule_reacts_before_it_leaves": {"r²SCAN+rVV10": [-20.7, -17.1, -14.6, -12.8], "rev-vdW-DF2": [-20.3, -16.8, -14.3, -12.6], "optB88-vdW": [-20.7, -17.1, -14.6, -12.8], "HSE06-D3(BJ)": [-21.7, -17.9, -15.3, -13.4], "spread": [1.4, 1.1, 1.0, 0.8]}, "log10_rate_per_site_per_second": {"r²SCAN+rVV10": [-15.5, -11.9, -9.4, -7.7], "rev-vdW-DF2": [-15.1, -11.6, -9.2, -7.4], "optB88-vdW": [-15.4, -11.8, -9.4, -7.7], "HSE06-D3(BJ)": [-16.4, -12.7, -10.1, -8.2], "spread": [1.3, 1.1, 0.9, 0.8]}}]}, "notes_on_the_results": {"doubts": ["No bound state of the whole molecule was found."]}, "run_times": ["r²SCAN+rVV10 relaxation, with the learned potential PET-MAD choosing the steps, 6 runs (174 to 188 atoms): 58 to 227 s each on 16 vCPUs (AMD EPYC, Intel Xeon).", "r²SCAN+rVV10 single point, with a search for lower electronic states, 9 runs (174 to 188 atoms): 333 to 559 s each on 16 vCPUs (AMD EPYC).", "r²SCAN+rVV10 relaxation of a molecule in the DFT code, with the learned potential PET-MAD choosing the steps, 2 runs (2 to 14 atoms): 13 to 117 s each on 8 vCPUs (AMD EPYC, Intel Xeon).", "r²SCAN+rVV10 single point of a molecule in the DFT code, with a search for lower electronic states, 2 runs (2 to 14 atoms): 18 to 182 s each on 8 vCPUs (AMD EPYC, Intel Xeon).", "search for the step's paths with the learned potential PET-MAD and D3(BJ) (188 atoms): 6,814 s on 32 vCPUs (AMD EPYC).", "r²SCAN+rVV10 search for saddles and their ends in the DFT code, with the learned potential PET-MAD choosing the steps (188 atoms): 7,659 s on 16 vCPUs (Intel Xeon).", "anneals by molecular dynamics, and relaxations with a learned potential, and not DFT (174 atoms): 35 s on one shared H100.", "rev-vdW-DF2 single point of a molecule in the DFT code, with a search for lower electronic states, 2 runs (2 to 14 atoms): 10 to 107 s each on 8 vCPUs (AMD EPYC, Intel Xeon).", "optB88-vdW single point of a molecule in the DFT code, with a search for lower electronic states, 2 runs (2 to 14 atoms): 10 to 109 s each on 8 vCPUs (AMD EPYC, Intel Xeon).", "HSE06-D3(BJ) single point of a molecule in the DFT code, with a search for lower electronic states, 2 runs (2 to 14 atoms): 9 to 145 s each on 8 vCPUs (AMD EPYC, Intel Xeon).", "rev-vdW-DF2 single point, with a search for lower electronic states, 2 runs (186 to 188 atoms): 129 to 278 s each on 16 vCPUs (AMD EPYC, Intel Xeon).", "optB88-vdW single point, with a search for lower electronic states, 2 runs (186 to 188 atoms): 108 to 109 s each on 16 vCPUs (AMD EPYC).", "HSE06-D3(BJ) single point, with a search for lower electronic states (186 atoms): 32 s on one H200.", "rev-vdW-DF2 single points on 4 structures in the DFT code, with a search for lower electronic states (188 atoms): 589 s on 16 vCPUs (AMD EPYC).", "optB88-vdW single points on 4 structures in the DFT code, with a search for lower electronic states (188 atoms): 568 s on 16 vCPUs (AMD EPYC).", "HSE06-D3(BJ) single points on 4 structures in the DFT code, with a search for lower electronic states (188 atoms): 95 s on one H200.", "r²SCAN+rVV10 force constants by finite differences in the DFT code, 8 runs (174 to 188 atoms): 120 to 2,564 s each on 16 vCPUs (AMD EPYC).", "r²SCAN+rVV10 force constants by finite differences in the DFT code, 2 runs (2 to 14 atoms): 25 to 841 s each on 8 vCPUs (AMD EPYC).", "HSE06-D3(BJ) single point, with a search for lower electronic states (188 atoms): 732 s on 16 vCPUs (AMD EPYC)."]}